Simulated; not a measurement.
{"formula": "Li2CdSiO4", "space_group": "Pnma", "property": "orbital make-up of the electronic states", "method": {"name": "r²SCAN, with Löwdin's projections of the states", "program": "our DFT code", "known_error": "In our tests on 61 crystals, our DFT code and VASP agreed within 0.05 eV on a centre and 1 point on a share nine times in ten, but another choice of orbitals often changes a share by 10 to 60% of itself, and typically moves a centre by 0.1 eV, or by 0.3 for an early metal's d and 0.7 for a metal's p."}, "notes": ["Our DFT code projects the states on free atoms' orbitals, made orthogonal by Löwdin's method, and our own script averages over energy, so counts and shares are approximate.", "A shell's centre is the mean energy of the middle 80% of its filled states, over all its element's atoms, and its marks are the means around their 10% and 90% points. Its count includes its share of the bonds, so a formally empty shell has one too.", "What a shell has below the lowest energy that is counted, as in the 2s bands of N, O and F, is left out, so its count can be short.", "In our tests against measurement (in arXiv:1505.05245 and arXiv:2007.11150), r²SCAN put the d states of Zn and Cd 1.6 to 3.2 eV too high.", "Energies are from the valence-band top, and states are counted down to −12 eV, or −17 for Cd 4d. A shell may have gaps between its marks, so its centre is a mean and needn't be a level. Weight in a distant band can pull a mark far out, and the centre too.", "The shares of the highest filled and the lowest empty state are means over any states that are degenerate with them. Those within 0.3 eV can differ, since a flatter band nearby can outweigh that state.", "The remaining notes are on the crystal's structure and ground state.", "The gap in r²SCAN is typically 20 to 30% too narrow, by our tests."], "caution": "Some of these results are doubtful; see the notes after them.", "values": {"filled_shells": {"Cd 4d": {"electrons_per_atom": 9.9, "centre_eV": -6.17, "lower_mark_eV": -6.6, "upper_mark_eV": -4.2}, "Si 3p": {"electrons_per_atom": 0.9, "centre_eV": -3.44, "lower_mark_eV": -5.3, "upper_mark_eV": -2.0}, "O 2p": {"electrons_per_atom": 5.3, "centre_eV": -1.97, "lower_mark_eV": -4.8, "upper_mark_eV": -0.3}}, "shares_within_0.3_eV_of_the_valence_band_top_percent": {"O 2p": 93, "Cd 4d": 5, "the rest": 2}, "shares_within_0.3_eV_of_the_conduction_band_bottom_percent": {"O 2p": 10, "the rest": 90}, "shares_of_the_highest_filled_state_percent": {"O 2p": 93, "Cd 4d": 6, "the rest": 2}, "shares_of_the_lowest_empty_state_percent": {"O 2p": 7, "the rest": 92}}, "structure": {"cell": {"a": 10.64, "b": 6.498, "c": 5.102}, "sites": [["Li", "8d", 0.0881, 0.0001, 0.1718], ["Cd", "4c", 0.1607, 0.25, 0.6719], ["Si", "4c", 0.3423, 0.25, 0.1659], ["O", "4c", 0.1913, 0.25, 0.2403], ["O", "4c", 0.3553, 0.25, 0.8462], ["O", "8d", 0.0895, 0.5472, 0.7909]], "relaxed_in": "r²SCAN", "starting_structure": "a calculated one from the Materials Project"}, "ground_state": {"method": "r²SCAN", "program": "our DFT code", "energy_above_hull_meV_per_atom": 0, "magnetic_order": "none"}, "notes_on_the_results": {"notes": ["The rest of the states lies in shells that aren't named, such as most elements' outer s, or in no orbital, as between the atoms. At the conduction-band bottom it is so large that the named shells are a poor description. Most metals' empty p shells aren't projected on, so their neighbours' counts and shares take in part of that weight."]}, "run_times": {"this_property": ["Our DFT code, r²SCAN single point with density of states (32 atoms, 60 k-points, 594-point k-mesh for the density of states): 37 s on 16 vCPUs (AMD EPYC)."]}}